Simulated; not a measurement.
{"formula": "BaCu4Te3", "space_group": "Cmcm", "property": "spin–orbit splittings at the band edges", "method": {"name": "r²SCAN with spin–orbit coupling", "program": "dft", "known_error": "In our tests on 11 semiconductors with no atom heavier than tellurium, r²SCAN's split-off energies were typically 5% under the measured ones (in Carrier and Wei, arXiv:cond-mat/0403409), while its gaps are usually too narrow, and its spin splittings have had only one test against measurement (Sakano et al., arXiv:1205.3005)."}, "notes": ["The bands, and so the gap, were made self-consistent with spin–orbit coupling, with no atom moved.", "The remaining notes are on the crystal's structure and ground state.", "r²SCAN puts Cu's and Ag's filled d levels too high, so such a compound's gap is typically 0.6 to 1.1 eV too narrow, and can close."], "structure": {"cell": {"a": 4.367, "b": 15.91, "c": 10.908}, "sites": [["Ba", "4c", 0, 0.2403, 0.25], ["Cu", "8f", 0, 0.0191, 0.114], ["Cu", "8f", 0, 0.441, 0.086], ["Te", "4c", 0, 0.5617, 0.25], ["Te", "8f", 0, 0.1456, 0.5512]], "relaxed_in": "r²SCAN", "starting_structure": "a guess, made by putting other elements into another crystal's structure, and relaxing or resizing it with learned potentials"}, "values": {"r²SCAN_gap_without_the_coupling_eV": 0.07, "r²SCAN_gap_with_the_coupling_eV": 0.0}, "ground_state": {"method": "r²SCAN", "program": "dft", "energy_above_hull_meV_per_atom": 25, "magnetic_order": "none"}, "notes_on_the_results": {"notes": ["With the coupling any gap is under 0.05 eV in this functional, so there are no band edges to tell of.", "HSE06 with the coupling keeps a gap, of 0.39 eV."]}, "run_times": {"this_property": ["r²SCAN+SOC single point with band energies (16 atoms, 96 k-points, with a search for the band edges over many further k-points): 48 s on 16 vCPUs (AMD EPYC)."]}}